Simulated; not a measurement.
{"formula": "Y3Si2", "space_group": "Immm", "property": "Bader charges", "method": {"name": "r²SCAN, with Bader's analysis of the density", "program": "our DFT code", "known_error": "In our tests on over 100 crystals, our DFT code's and VASP's mean charges of an element differed by 0.01 e in the median, and by about 0.3 e at most, in perchlorates, where our DFT code's match a calculation with all the electrons."}, "notes": ["Sites are numbered by element in the order of the structure's list, and are given only where an element's atoms differ by 0.05 e or more.", "A Bader charge is not an oxidation state: in a salt it's usually smaller, and in an alloy it also counts how the atoms share the space.", "Our own script averages the atoms' charges, and gives any maximum of the density on a bond between two like atoms of a non-metal or metalloid to those atoms.", "Electrons between the atoms, as in an electride, count as an atom's unless the density has a maximum there."], "caution": "The crystal's structure or ground state is in some doubt; see the notes after the results.", "structure": {"cell": {"a": 4.319, "b": 6.256, "c": 8.892}, "sites": [["Y", "2a", 0, 0, 0], ["Y", "4j", 0.5, 0, 0.3015], ["Si", "4h", 0, 0.1969, 0.5]], "relaxed_in": "r²SCAN", "starting_structure": "a calculated one from the Alexandria database"}, "values": {"mean_charges_e": {"Y": 1.3, "Si": -1.95}, "charges_of_unlike_sites_e": {"Y1": 1.03, "Y2": 1.44}, "mean_basin_volumes_Å3": {"Y": 19.4, "Si": 30.9}}, "ground_state": {"method": "r²SCAN", "program": "our DFT code", "energy_above_hull_meV_per_atom": 110, "magnetic_order": "ferromagnetic", "kind_of_order_is_decided_in_this_method": false}, "notes_on_the_results": {"notes": ["The remaining notes are on the crystal's structure and ground state.", "Another structure of this formula, one built by analogy with a form of Ce₃Si₂, in space group P4/mbm, lies 81 meV per atom below the crystal.", "The magnetic order is undecided, since the lowest states are too close to rank with confidence. DFT often gives a metal weak moments that the real one lacks, so this one's may not be real."]}, "run_times": {"this_property": ["Our DFT code, r²SCAN single point with Bader charges, 2 runs (5 atoms, 768 k-points, spin-polarised): 49 to 75 s each on 4 vCPUs (AMD EPYC)."]}}